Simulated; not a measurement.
{"formula": "Gd3InN", "space_group": "Pm-3m", "property": "Raman spectrum", "method": {"name": "harmonic modes at Γ, from force constants by displacements in r²SCAN", "program": "The DFT code, with our own scripts for the modes and their symmetries", "known_error": "In our tests on 8 metals, half of 23 measured Raman lines were met within 2.1%, but three were 13 to 15% off."}, "notes": ["Scattering by magnons is left out.", "The k-points can move a metal's low modes far: in our tests a denser mesh raised one by half in one metal, and made a large imaginary one real in another.", "The remaining notes are on the crystal's structure and ground state.", "r²SCAN can choose the wrong magnetic order in a metal."], "structure": {"cell": {"a": 4.876}, "sites": [["Gd", "3c", 0, 0.5, 0.5], ["In", "1a", 0, 0, 0], ["N", "1b", 0.5, 0.5, 0.5]], "relaxed_in": "r²SCAN", "starting_structure": "a measured one from the Crystallography Open Database"}, "values": {"lines_allowed_by_symmetry": 0, "strongest_line_cm-1": null, "strongest_line_percent_of_area": null, "strongest_line_efficiency_1e-9_per_cm_per_sr": 0, "total_efficiency_1e-9_per_cm_per_sr": 0, "lines": [], "optical_modes_by_where_symmetry_allows_them": {"infrared": "3T1u", "neither Raman nor infrared": "T2u"}}, "ground_state": {"method": "r²SCAN", "program": "dft", "energy_above_hull_meV_per_atom": 0, "magnetic_order": "ferromagnetic"}, "notes_on_the_results": {"notes": ["There is no first-order Raman line. Weaker scattering by pairs of phonons isn't calculated.", "A separate calculation of its harmonic spectrum, by frozen waves, found no imaginary mode at its own wavevectors."]}, "run_times": {"this_property": ["r²SCAN finite-difference Γ-point phonons with their ground state (5 atoms, 686 k-points, spin-polarised): 73 s on 16 vCPUs (Intel Xeon)."]}}